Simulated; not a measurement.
{"series": "The threading edge (a-type) dislocation, in its lowest form found, in wurtzite crystals", "what_changes": "the host", "about": "These values are gathered from the members' own records, and the series may have further members that aren't given here. A pair of members is compared in the methods that have both. The methods disagree on it if two put it in opposite orders, each by more than any stated margin, and it's otherwise too close to tell if one is within that margin. Signs are counted likewise. A percentage is null where the mean size is within the margin. Agreement between methods doesn't show that they're right.", "quantities": [{"quantity": "the excess energy in that array, in eV for each Å of line", "methods_and_checks": ["Plane-wave PAW DFT, on periodic arrays of dislocations 1 to 4 nm apart. r²SCAN relaxed the structures, and the other methods are single points. This kind of calculation missed its check against measurements. Only 4 of 11 HSE06 level depths were within a factor of 1.5 (median error 61%), and those of partials in CdTe, ZnSe and GaN, which charge each other in these cells, were 680–850% too deep. r²SCAN matched 9 of 11 imaged forms, no better than guessing, missing AlN's edge and GaN's mixed core. Two spacings in CdTe were 1% and 11% too wide. Energies and bond lengths are unchecked."], "members": [{"member": "AlN", "note": "Electron microscopy shows an 8 ring (Tokumoto et al., 2009, as quoted in arXiv:2511.08330), but in r²SCAN that start relaxed to a 4 ring. ", "r²SCAN": 2.706, "HSE06": 2.675, "dielectric-dependent r²SCAN hybrid": 2.788}, {"member": "GaN", "r²SCAN": 2.301, "HSE06": 2.322, "dielectric-dependent r²SCAN hybrid": 2.411}, {"member": "ZnO", "r²SCAN": 1.123, "HSE06": 1.22, "dielectric-dependent r²SCAN hybrid": 1.229}, {"member": "InN", "note": "In r²SCAN, HSE06 and LAK a filled level lies above the crystal's conduction edge. Only the small cell keeps those electrons there, and a lone core would probably give them up.", "r²SCAN": 1.602, "HSE06": 1.66, "LAK": 1.674}], "agreement": {"margin": 0.005, "all methods": {"on_each_member's_sign": {"agree": 4, "disagree": 0}, "on_each_pair's_order": {"agree": 6, "disagree": 0}}, "HSE06 against r²SCAN": {"on_each_member's_sign": {"agree": 4, "disagree": 0}, "on_each_pair's_order": {"agree": 6, "disagree": 0}, "mean_difference": 0.0362, "mean_absolute_difference_as_percent_of_the_mean_size": 2.7, "mean_absolute_difference_in_changes_between_members_as_percent_of_their_mean_size": 7.7}, "dielectric-dependent r²SCAN hybrid against r²SCAN": {"on_each_member's_sign": {"agree": 3, "disagree": 0}, "on_each_pair's_order": {"agree": 3, "disagree": 0}, "mean_difference": 0.0993, "mean_absolute_difference_as_percent_of_the_mean_size": 4.9, "mean_absolute_difference_in_changes_between_members_as_percent_of_their_mean_size": 1.8}}}, {"quantity": "how far the array's Kohn–Sham gap lies below the crystal's, in eV", "methods_and_checks": ["Plane-wave PAW DFT, on periodic arrays of dislocations 1 to 4 nm apart. r²SCAN relaxed the structures, and the other methods are single points. This kind of calculation missed its check against measurements. Only 4 of 11 HSE06 level depths were within a factor of 1.5 (median error 61%), and those of partials in CdTe, ZnSe and GaN, which charge each other in these cells, were 680–850% too deep. r²SCAN matched 9 of 11 imaged forms, no better than guessing, missing AlN's edge and GaN's mixed core. Two spacings in CdTe were 1% and 11% too wide. Energies and bond lengths are unchecked."], "members": [{"member": "AlN", "note": "Electron microscopy shows an 8 ring (Tokumoto et al., 2009, as quoted in arXiv:2511.08330), but in r²SCAN that start relaxed to a 4 ring. ", "r²SCAN": 1.66, "HSE06": 1.61, "dielectric-dependent r²SCAN hybrid": 1.68}, {"member": "GaN", "r²SCAN": 1.31, "HSE06": 1.52, "dielectric-dependent r²SCAN hybrid": 1.5}, {"member": "ZnO", "r²SCAN": 0.26, "HSE06": 0.31, "dielectric-dependent r²SCAN hybrid": 0.29}, {"member": "InN", "note": "In r²SCAN, HSE06 and LAK a filled level lies above the crystal's conduction edge. Only the small cell keeps those electrons there, and a lone core would probably give them up.", "r²SCAN": -0.06, "HSE06": 0.45, "LAK": 0.08}], "agreement": {"margin": 0.03, "all methods": {"on_each_member's_sign": {"agree": 3, "disagree": 1}, "on_each_pair's_order": {"agree": 5, "disagree": 1}}, "HSE06 against r²SCAN": {"on_each_member's_sign": {"agree": 3, "disagree": 1}, "on_each_pair's_order": {"agree": 5, "disagree": 1}, "mean_difference": 0.18, "mean_absolute_difference_as_percent_of_the_mean_size": 24.9, "mean_absolute_difference_in_changes_between_members_as_percent_of_their_mean_size": 29.6}, "dielectric-dependent r²SCAN hybrid against r²SCAN": {"on_each_member's_sign": {"agree": 3, "disagree": 0}, "on_each_pair's_order": {"agree": 3, "disagree": 0}, "mean_difference": 0.08, "mean_absolute_difference_as_percent_of_the_mean_size": 7.4, "mean_absolute_difference_in_changes_between_members_as_percent_of_their_mean_size": 12.1}}}]}